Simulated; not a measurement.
{"formula": "LaPd4Bi", "space_group": "F-43m", "property": "relaxed structure and formation energy", "method": {"name": "r²SCAN", "program": "dft", "known_error": "On alloys and other crystals with few anions or none in our tests, it missed measured formation enthalpies by 0.05 eV per atom and volumes by 1.5% on average. Its competing phases and elements may have used any of our builds. Put on one zero, their energies agreed within 0.13 meV per atom in nine of ten, but about one magnetic run in fifty ended in another state."}, "notes": ["A learned potential took the relaxation's first steps, and DFT finished it. No distortion of lower symmetry was looked for, except any that an order of spins or orbitals brings, so the crystal may be unstable against one.", "The values with spin–orbit coupling rest on a further run, with no atom moved and the spins started along c. All the others leave it out.", "The hull is built from a list of measured and predicted phases of these elements, in the same method. Most of those were relaxed by a learned potential and then loosely by DFT, which in a few left the potential's cell as it was.", "In our tests the cohesive energies of 22 transition metals missed by 0.4 eV per atom on average, and a compound carries its elements' errors in proportion.", "Without spin–orbit coupling, which lowers free atoms of Tl, Pb, Bi and Po, the cohesive energy is too high.", "The states at the Fermi level are averaged over about 0.1 eV.", "The formation energy is relative to double hcp La, fcc Pd (ferromagnetic in r²SCAN, unlike the real metal; the moments lower that metal by about 10 meV per Pd atom) and rhombohedral Bi.", "Our list of phases has no other structure of this formula, so none was compared."], "caution": "Some of these results are doubtful; see the notes after them.", "structure": {"cell": {"a": 7.766}, "sites": [["La", "4a", 0, 0, 0], ["Pd", "16e", 0.625, 0.625, 0.625], ["Bi", "4c", 0.25, 0.25, 0.25]], "relaxed_in": "r²SCAN", "before_relaxation": {"source": "a calculated one from the Alexandria database", "space_group": "F-43m", "cell": {"a": 7.816}, "sites": [["La", "4a", 0, 0, 0], ["Pd", "16e", 0.6251, 0.6251, 0.6251], ["Bi", "4c", 0.25, 0.25, 0.25]]}}, "values": {"formation_energy_eV_per_atom": -0.556, "energy_above_hull_meV_per_atom": 104, "cohesive_energy_eV_per_atom": 4.33, "band_gap_eV": 0.0, "states_at_fermi_level_per_eV_per_atom": 1.22, "unenhanced_sommerfeld_coefficient_mJ_per_K2_per_mol_of_atoms": 2.88, "density_g_per_cm3": 10.97, "volume_Å3_per_atom": 19.52, "magnetic_order": "ferromagnetic", "kind_of_order_is_decided_in_this_method": false, "net_moment_μB_per_formula_unit": 0.47, "formation_energy_with_spin_orbit_eV_per_atom": -0.552, "band_gap_with_spin_orbit_eV": 0.0, "dimensions_of_bonding": 3, "is_polar": false, "nearest_neighbours_Å": {"Pd–Pd": 2.74, "La–Pd": 3.22, "Pd–Bi": 3.22}, "neighbours": {"La": "12 Pd at 3.22 Å and 4 Bi at 3.36 Å", "Pd": "6 Pd (3 at 2.74 and 3 at 2.75 Å), 3 Bi at 3.22 Å and 3 La at 3.22 Å [icosahedron]", "Bi": "12 Pd at 3.22 Å and 4 La at 3.36 Å"}, "lowest_mixture_of_other_formulas": [{"formula": "La2Pd9Bi", "space_group": "Amm2", "share_of_atoms": 0.75, "formation_energy_eV_per_atom": -0.647, "structure_is_from": "our own calculations"}, {"formula": "PdBi", "space_group": "P6_3/mmc", "share_of_atoms": 0.125, "formation_energy_eV_per_atom": -0.298, "structure_is_from": "the Materials Project"}, {"formula": "LaPdBi", "space_group": "F-43m", "share_of_atoms": 0.125, "formation_energy_eV_per_atom": -1.103, "structure_is_from": "the Materials Project"}], "energy_above_that_mixture_meV_per_atom": 104}, "notes_on_the_results": {"notes": ["The magnetic order is undecided, since the lowest states are too close to rank with confidence. DFT often gives a metal weak moments that the real one lacks, so this one's may not be real.", "Its states at the Fermi level have no value with spin–orbit coupling, since the ground state and the further runs with it and without it don't all have the same net moment, which may or may not be the coupling's doing.", "The moments vanish in a run with spin–orbit coupling, so the magnetic order that is given may exist only without it."]}, "run_times": {"relaxation_and_ground_state": ["The learned potential PET-MAD, first guess at the structure, which DFT may not use (6 atoms): 12 s on 4 vCPUs (AMD EPYC).", "r²SCAN single point, 10 runs: from 8 s (6 atoms, 7×7×7 k-mesh, spin-polarised, light settings) to 41 s (12 atoms, 216 k-points, spin-polarised, light settings) on 4 vCPUs (AMD EPYC), summing to 2.9 min.", "r²SCAN single point (12 atoms, 216 k-points, spin-polarised, light settings): 16 s on 16 vCPUs (AMD EPYC).", "r²SCAN relaxation (6 atoms, 7×7×7 k-mesh, spin-polarised, 4 steps): 15 s on 4 vCPUs (AMD EPYC).", "r²SCAN single point with band energies (6 atoms, 9×9×9 k-mesh, bands at 72 k-points, spin-polarised): 43 s on 4 vCPUs (AMD EPYC).", "r²SCAN single point with density of states (6 atoms, 6×6×6 k-mesh, 12×12×12 k-mesh for the density of states, spin-polarised): 17 s on 4 vCPUs (AMD EPYC).", "r²SCAN+SOC single point with density of states, 2 runs (6 atoms, 6×6×6 k-mesh, 12×12×12 k-mesh for the density of states): 26 to 28 s each on 16 vCPUs (AMD EPYC).", "r²SCAN+SOC single point with density of states (6 atoms, 6×6×6 k-mesh, 12×12×12 k-mesh for the density of states): 2.8 min on 16 vCPUs (AMD EPYC).", "Together these used 81 vCPU-minutes."]}}